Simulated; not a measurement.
{"material": "monolayer TiS₃ on Co(0001)", "family": "contacts to monolayer semiconductors", "design": {"channel": "TiS3", "contact": "Co", "face": null}, "system": "monolayer TiS₃ on Co(0001)", "channel": "TiS₃", "contact": "Co", "contact_structure": "hcp", "contact_face": "(0001)", "method": "One unstrained sheet on a slab of the contact, relaxed in r²SCAN+rVV10 by our DFT code, with 0.1 eV of Gaussian smearing, from a structure that the learned potential PET-MAD had chosen and relaxed. The free sheet's HSE06 band edges, with spin–orbit shifts from r²SCAN in VASP, are placed by the electrostatic potential at the sheet's innermost atoms. The values are the cells' weighted mean.", "check_against_measurements": {"summary": "Against published spectra of 18 monolayers on clean conductors (such as those of Bruix et al.), hole barriers were 0.20 eV off (root mean square, and 0.64 at worst), and the change from one channel to another 0.13 eV off, while three monolayer transistors' electron barriers (Xing et al. and Liu et al.) were 0.16 to 0.63 eV under the calculated ones. The change from one contact to another is much less sure: in those spectra it was 0.23 eV off, no better than predicting no change (0.20), and in devices, mostly of thicker flakes that were calculated as one sheet, it was 0.34 eV off against 0.42, a gain that rests on one laboratory's series, with only 5 of 14 large calculated changes measured at half their size or more. One more measured contact gave no result, as its relaxation didn't settle. A later comparison, with one spectrum each of MoSSe, WSSe, PtTe₂, phosphorene, arsenene and PbI₂ (such as that of Sakano et al.), was worse: their hole barriers were 0.38 eV off (0.73 for phosphorene), and a change of channel 0.41 eV, against 0.73 for predicting none. Beyond those, only the dichalcogenides of Mo and W, PtSe₂, InSe and GaSe were compared. The other properties, the metallic compounds and most of the other contacts weren't.", "properties": {"electron barrier": {"bar": "missed, with an error of 0.23 eV in a change of contact in spectra, against 0.20 for predicting no change, though it met the bar in devices and, over all the spectra, for a change of channel", "least_change_taken_as_resolved": "0.45 eV"}, "hole barrier": {"bar": "missed, with an error of 0.23 eV in a change of contact in spectra, against 0.20 for predicting no change, though it met the bar in devices and, over all the spectra, for a change of channel", "least_change_taken_as_resolved": "0.45 eV"}}, "failed": {"a barrier's change between two contacts, against spectra": "an error in a change of 0.23 eV, against a bar of 0.40 and 0.20 for predicting no change, though it beat that against devices"}}, "limits": "This is an ideal, clean and static contact to an undoped sheet, unlike a metal that is evaporated straight onto one. The free sheet's edges are moved rigidly, which leaves out the contact's screening of the gap and the mixing of their states. Barriers read from transistors can be far lower. Only pure Fe, Co and Ni have spin, and no charge density wave is looked for, though a contact's free top layer can relax into one. The sheet can shift one thin slab's work function by up to about 0.3 eV.", "caution": "Some of these results are doubtful; see the notes after them.", "definitions": "The electron barrier is the sheet's conduction edge less the Fermi level, and the hole barrier the Fermi level less its valence edge. The spacing is between the two facing planes of atoms. The work of separation parts the two without letting either relax.", "free_sheet": {"structure": "ZrSe₃ type", "lattice_A": [3.401, 5.006], "ionisation_energy_eV": 5.817, "electron_affinity_eV": 4.702}, "values": {"electron_barrier_eV": 0.143, "hole_barrier_eV": 0.972, "work_function_of_slab_underside_eV": 5.057, "vacuum_level_change_on_adding_sheet_eV": -0.083, "rigid_work_of_separation_J_per_m2": 2.413, "spacing_between_outer_planes_A": 1.974}, "cells": [{"contact_thickness": "5 planes", "contact_strains": [0.016, -0.0037], "area_A2": 85.13, "weight": 0.5, "values": {"electron_barrier_eV": 0.135, "hole_barrier_eV": 0.981, "work_function_of_slab_underside_eV": 5.052, "vacuum_level_change_on_adding_sheet_eV": -0.086, "rigid_work_of_separation_J_per_m2": 2.517, "spacing_between_outer_planes_A": 1.942}, "largest_force_eV_per_A": 0.058, "structure_from_learned_potential": {"cell_A": [[0.0, 5.006, 0.0], [-17.005, 0.0, 0.0], [0.0, 0.0, 29.202]], "symbols": ["Ti", "Ti", "S", "S", "S", "S", "S", "S", "Ti", "Ti", "S", "S", "S", "S", "S", "S", "Ti", "Ti", "S", "S", "S", "S", "S", "S", "Ti", "Ti", "S", "S", "S", "S", "S", "S", "Ti", "Ti", "S", "S", "S", "S", "S", "S", "Co", "Co", "Co", "Co", "Co", "Co", "Co", "Co", "Co", "Co", "Co", "Co", "Co", "Co", "Co", "Co", "Co", "Co", "Co", "Co", "Co", "Co", "Co", "Co", "Co", "Co", "Co", "Co", "Co", "Co", "Co", "Co", "Co", "Co", "Co", "Co", "Co", "Co", "Co", "Co", "Co", "Co", "Co", "Co", "Co", "Co", "Co", "Co", "Co", "Co", "Co", "Co", "Co", "Co", "Co", "Co", "Co", "Co", "Co", "Co", "Co", "Co", "Co", "Co", "Co", "Co", "Co", "Co", "Co", "Co", "Co", "Co", "Co", "Co", "Co", "Co", "Co", "Co", "Co", "Co"], "positions_A": [[-22.961, 3.763, 20.478], [-21.259, 6.258, 17.728], [-22.996, 5.018, 16.371], [-21.262, 4.781, 21.951], [-22.994, 7.494, 16.372], [-21.261, 7.748, 21.952], [-22.964, 6.263, 19.531], [-21.258, 3.763, 18.695], [-19.56, 3.763, 20.479], [-17.833, 6.26, 17.848], [-19.521, 5.018, 16.363], [-17.939, 4.78, 22.048], [-19.52, 7.492, 16.362], [-17.936, 7.744, 22.044], [-19.558, 6.264, 19.535], [-17.787, 3.764, 18.732], [-16.187, 3.764, 20.648], [-14.406, 6.258, 18.03], [-15.832, 4.991, 16.36], [-14.523, 4.78, 22.2], [-15.833, 7.516, 16.362], [-14.519, 7.748, 22.198], [-16.215, 6.264, 19.686], [-14.444, 3.764, 18.99], [-12.758, 3.764, 20.78], [-11.098, 6.256, 18.035], [-12.751, 4.988, 16.756], [-11.001, 4.78, 22.202], [-12.75, 7.528, 16.758], [-10.998, 7.748, 22.202], [-12.756, 6.264, 19.858], [-11.07, 3.763, 18.997], [-9.327, 3.764, 20.653], [-7.694, 6.257, 17.833], [-9.664, 4.988, 16.378], [-7.579, 4.78, 22.052], [-9.658, 7.514, 16.384], [-7.578, 7.745, 22.048], [-9.296, 6.263, 19.692], [-7.726, 3.763, 18.738], [-14.91, 3.752, 14.74], [-14.902, 1.249, 14.814], [-12.75, 2.496, 14.651], [-10.602, 3.752, 14.734], [-12.751, 0.005, 14.649], [-10.6, 1.249, 14.81], [-8.474, 2.498, 14.614], [-6.38, 3.753, 14.688], [-8.474, 0.002, 14.614], [-6.403, 1.25, 14.696], [-4.246, 2.489, 14.806], [-2.119, 3.752, 14.689], [-4.246, 0.016, 14.81], [-2.095, 1.249, 14.694], [-0.038, 2.496, 14.621], [-0.039, 0.004, 14.621], [-13.462, 3.754, 12.742], [-13.462, 1.252, 12.742], [-11.337, 2.503, 12.742], [-9.211, 3.754, 12.742], [-11.337, 0.0, 12.742], [-9.211, 1.252, 12.742], [-7.086, 2.503, 12.742], [-4.96, 3.754, 12.742], [-7.086, 0.0, 12.742], [-4.96, 1.252, 12.742], [-2.834, 2.503, 12.742], [-0.709, 3.754, 12.742], [-2.834, 0.0, 12.742], [-0.709, 1.252, 12.742], [-15.588, 2.503, 12.742], [-15.588, 0.0, 12.742], [-14.88, 3.754, 10.816], [-14.88, 1.252, 10.816], [-12.754, 2.503, 10.816], [-10.628, 3.754, 10.816], [-12.754, 0.0, 10.816], [-10.628, 1.252, 10.816], [-8.503, 2.503, 10.816], [-6.377, 3.754, 10.816], [-8.503, 0.0, 10.816], [-6.377, 1.252, 10.816], [-4.251, 2.503, 10.816], [-2.126, 3.754, 10.816], [-4.251, 0.0, 10.816], [-2.126, 1.252, 10.816], [0.0, 2.503, 10.816], [0.0, 0.0, 10.816], [-13.462, 3.754, 8.876], [-13.462, 1.252, 8.876], [-11.337, 2.503, 8.876], [-9.211, 3.754, 8.876], [-11.337, 0.0, 8.876], [-9.211, 1.252, 8.876], [-7.086, 2.503, 8.876], [-4.96, 3.754, 8.876], [-7.086, 0.0, 8.876], [-4.96, 1.252, 8.876], [-2.834, 2.503, 8.876], [-0.709, 3.754, 8.876], [-2.834, 0.0, 8.876], [-0.709, 1.252, 8.876], [-15.588, 2.503, 8.876], [-15.588, 0.0, 8.876], [-14.88, 3.754, 7.0], [-14.88, 1.252, 7.0], [-12.754, 2.503, 7.0], [-10.628, 3.754, 7.0], [-12.754, 0.0, 7.0], [-10.628, 1.252, 7.0], [-8.503, 2.503, 7.0], [-6.377, 3.754, 7.0], [-8.503, 0.0, 7.0], [-6.377, 1.252, 7.0], [-4.251, 2.503, 7.0], [-2.126, 3.754, 7.0], [-4.251, 0.0, 7.0], [-2.126, 1.252, 7.0], [0.0, 2.503, 7.0], [0.0, 0.0, 7.0]]}, "structure_after_dft": {"cell_A": [[0.0, 5.006, 0.0], [-17.005, 0.0, 0.0], [0.0, 0.0, 29.202]], "symbols": ["Ti", "Ti", "S", "S", "S", "S", "S", "S", "Ti", "Ti", "S", "S", "S", "S", "S", "S", "Ti", "Ti", "S", "S", "S", "S", "S", "S", "Ti", "Ti", "S", "S", "S", "S", "S", "S", "Ti", "Ti", "S", "S", "S", "S", "S", "S", "Co", "Co", "Co", "Co", "Co", "Co", "Co", "Co", "Co", "Co", "Co", "Co", "Co", "Co", "Co", "Co", "Co", "Co", "Co", "Co", "Co", "Co", "Co", "Co", "Co", "Co", "Co", "Co", "Co", "Co", "Co", "Co", "Co", "Co", "Co", "Co", "Co", "Co", "Co", "Co", "Co", "Co", "Co", "Co", "Co", "Co", "Co", "Co", "Co", "Co", "Co", "Co", "Co", "Co", "Co", "Co", "Co", "Co", "Co", "Co", "Co", "Co", "Co", "Co", "Co", "Co", "Co", "Co", "Co", "Co", "Co", "Co", "Co", "Co", "Co", "Co", "Co", "Co", "Co", "Co"], "positions_A": [[-22.766, 3.755, 20.75], [-21.127, 6.258, 17.976], [-22.882, 5.024, 16.565], [-21.035, 4.774, 22.185], [-22.882, 7.492, 16.564], [-21.035, 7.741, 22.184], [-22.76, 6.258, 19.813], [-21.117, 3.755, 18.911], [-19.376, 3.754, 20.643], [-17.621, 6.259, 17.939], [-19.415, 5.039, 16.549], [-17.722, 4.774, 22.182], [-19.416, 7.476, 16.548], [-17.722, 7.74, 22.182], [-19.371, 6.258, 19.7], [-17.642, 3.755, 18.894], [-15.994, 3.754, 20.746], [-14.219, 6.256, 18.114], [-15.813, 5.003, 16.576], [-14.346, 4.773, 22.318], [-15.818, 7.507, 16.58], [-14.346, 7.74, 22.317], [-16.008, 6.257, 19.801], [-14.242, 3.754, 19.073], [-12.588, 3.755, 20.897], [-10.887, 6.257, 18.219], [-12.5, 4.998, 16.832], [-10.872, 4.774, 22.394], [-12.5, 7.515, 16.832], [-10.872, 7.741, 22.394], [-12.593, 6.257, 19.973], [-10.87, 3.754, 19.179], [-9.16, 3.755, 20.893], [-7.523, 6.26, 18.124], [-9.249, 5.002, 16.78], [-7.407, 4.774, 22.317], [-9.246, 7.514, 16.782], [-7.407, 7.74, 22.316], [-9.144, 6.258, 19.961], [-7.506, 3.755, 19.052], [-14.895, 3.753, 14.658], [-14.904, 1.251, 14.807], [-12.77, 2.498, 14.631], [-10.688, 3.752, 14.611], [-12.769, 0.004, 14.631], [-10.646, 1.25, 15.178], [-8.586, 2.504, 14.624], [-6.434, 3.755, 14.674], [-8.588, -0.001, 14.623], [-6.428, 1.252, 14.795], [-4.296, 2.494, 14.746], [-2.157, 3.755, 14.71], [-4.296, 0.01, 14.746], [-2.137, 1.252, 14.742], [-0.055, 2.502, 14.662], [-0.055, -0.0, 14.662], [-13.462, 3.754, 12.731], [-13.462, 1.252, 12.731], [-11.337, 2.503, 12.731], [-9.211, 3.754, 12.731], [-11.337, 0.0, 12.731], [-9.211, 1.252, 12.731], [-7.086, 2.503, 12.731], [-4.96, 3.754, 12.731], [-7.086, 0.0, 12.731], [-4.96, 1.252, 12.731], [-2.834, 2.503, 12.731], [-0.709, 3.754, 12.731], [-2.834, 0.0, 12.731], [-0.709, 1.252, 12.731], [-15.588, 2.503, 12.731], [-15.588, 0.0, 12.731], [-14.88, 3.754, 10.754], [-14.88, 1.252, 10.754], [-12.754, 2.503, 10.754], [-10.628, 3.754, 10.754], [-12.754, 0.0, 10.754], [-10.628, 1.252, 10.754], [-8.503, 2.503, 10.754], [-6.377, 3.754, 10.754], [-8.503, 0.0, 10.754], [-6.377, 1.252, 10.754], [-4.251, 2.503, 10.754], [-2.126, 3.754, 10.754], [-4.251, 0.0, 10.754], [-2.126, 1.252, 10.754], [0.0, 2.503, 10.754], [0.0, 0.0, 10.754], [-13.462, 3.754, 8.718], [-13.462, 1.252, 8.718], [-11.337, 2.503, 8.718], [-9.211, 3.754, 8.718], [-11.337, 0.0, 8.718], [-9.211, 1.252, 8.718], [-7.086, 2.503, 8.718], [-4.96, 3.754, 8.718], [-7.086, 0.0, 8.718], [-4.96, 1.252, 8.718], [-2.834, 2.503, 8.718], [-0.709, 3.754, 8.718], [-2.834, 0.0, 8.718], [-0.709, 1.252, 8.718], [-15.588, 2.503, 8.718], [-15.588, 0.0, 8.718], [-14.88, 3.754, 6.8], [-14.88, 1.252, 6.8], [-12.754, 2.503, 6.8], [-10.628, 3.754, 6.8], [-12.754, 0.0, 6.8], [-10.628, 1.252, 6.8], [-8.503, 2.503, 6.8], [-6.377, 3.754, 6.8], [-8.503, 0.0, 6.8], [-6.377, 1.252, 6.8], [-4.251, 2.503, 6.8], [-2.126, 3.754, 6.8], [-4.251, 0.0, 6.8], [-2.126, 1.252, 6.8], [0.0, 2.503, 6.8], [0.0, 0.0, 6.8]]}}, {"contact_thickness": "6 planes", "contact_strains": [0.016, -0.0037], "area_A2": 85.13, "weight": 0.5, "values": {"electron_barrier_eV": 0.152, "hole_barrier_eV": 0.964, "work_function_of_slab_underside_eV": 5.062, "vacuum_level_change_on_adding_sheet_eV": -0.08, "rigid_work_of_separation_J_per_m2": 2.308, "spacing_between_outer_planes_A": 2.006}, "largest_force_eV_per_A": 0.03, "structure_from_learned_potential": {"cell_A": [[0.0, 5.006, 0.0], [-17.005, 0.0, 0.0], [0.0, 0.0, 31.134]], "symbols": ["Ti", "Ti", "S", "S", "S", "S", "S", "S", "Ti", "Ti", "S", "S", "S", "S", "S", "S", "Ti", "Ti", "S", "S", "S", "S", "S", "S", "Ti", "Ti", "S", "S", "S", "S", "S", "S", "Ti", "Ti", "S", "S", "S", "S", "S", "S", "Co", "Co", "Co", "Co", "Co", "Co", "Co", "Co", "Co", "Co", "Co", "Co", "Co", "Co", "Co", "Co", "Co", "Co", "Co", "Co", "Co", "Co", "Co", "Co", "Co", "Co", "Co", "Co", "Co", "Co", "Co", "Co", "Co", "Co", "Co", "Co", "Co", "Co", "Co", "Co", "Co", "Co", "Co", "Co", "Co", "Co", "Co", "Co", "Co", "Co", "Co", "Co", "Co", "Co", "Co", "Co", "Co", "Co", "Co", "Co", "Co", "Co", "Co", "Co", "Co", "Co", "Co", "Co", "Co", "Co", "Co", "Co", "Co", "Co", "Co", "Co", "Co", "Co", "Co", "Co", "Co", "Co", "Co", "Co", "Co", "Co", "Co", "Co", "Co", "Co", "Co", "Co", "Co", "Co", "Co", "Co"], "positions_A": [[-24.688, 3.752, 22.581], [-22.908, 6.258, 19.963], [-24.336, 4.993, 18.293], [-23.023, 4.768, 24.133], [-24.335, 7.518, 18.293], [-23.02, 7.735, 24.131], [-24.716, 6.257, 21.619], [-22.945, 3.758, 20.923], [-21.259, 3.752, 22.713], [-19.601, 6.255, 19.967], [-21.254, 4.987, 18.688], [-19.502, 4.768, 24.134], [-21.252, 7.527, 18.689], [-19.498, 7.736, 24.133], [-21.258, 6.256, 21.79], [-19.573, 3.756, 20.928], [-17.829, 3.753, 22.583], [-16.2, 6.256, 19.76], [-18.167, 4.988, 18.31], [-16.081, 4.77, 23.98], [-18.162, 7.513, 18.314], [-16.078, 7.736, 23.976], [-17.799, 6.256, 21.622], [-16.23, 3.757, 20.666], [-14.458, 3.754, 22.406], [-12.756, 6.256, 19.657], [-14.494, 5.017, 18.303], [-12.759, 4.77, 23.878], [-14.491, 7.494, 18.302], [-12.758, 7.737, 23.878], [-14.463, 6.257, 21.458], [-12.754, 3.757, 20.624], [-11.055, 3.753, 22.408], [-9.326, 6.257, 19.777], [-11.018, 5.017, 18.294], [-9.435, 4.768, 23.979], [-11.016, 7.491, 18.292], [-9.433, 7.733, 23.975], [-11.054, 6.257, 21.464], [-9.282, 3.757, 20.662], [-14.882, 3.753, 16.619], [-14.905, 1.25, 16.627], [-12.749, 2.487, 16.739], [-10.621, 3.751, 16.62], [-12.748, 0.015, 16.741], [-10.598, 1.248, 16.625], [-8.541, 2.497, 16.553], [-6.408, 3.753, 16.672], [-8.541, 0.004, 16.553], [-6.4, 1.25, 16.746], [-4.248, 2.496, 16.582], [-2.1, 3.751, 16.665], [-4.249, 0.005, 16.581], [-2.097, 1.249, 16.741], [0.028, 2.497, 16.545], [0.028, 0.001, 16.546], [-13.462, 3.754, 14.673], [-13.462, 1.252, 14.673], [-11.337, 2.503, 14.673], [-9.211, 3.754, 14.673], [-11.337, 0.0, 14.673], [-9.211, 1.252, 14.673], [-7.086, 2.503, 14.673], [-4.96, 3.754, 14.673], [-7.086, 0.0, 14.673], [-4.96, 1.252, 14.673], [-2.834, 2.503, 14.673], [-0.709, 3.754, 14.673], [-2.834, 0.0, 14.673], [-0.709, 1.252, 14.673], [-15.588, 2.503, 14.673], [-15.588, 0.0, 14.673], [-14.88, 3.754, 12.748], [-14.88, 1.252, 12.748], [-12.754, 2.503, 12.748], [-10.628, 3.754, 12.748], [-12.754, 0.0, 12.748], [-10.628, 1.252, 12.748], [-8.503, 2.503, 12.748], [-6.377, 3.754, 12.748], [-8.503, 0.0, 12.748], [-6.377, 1.252, 12.748], [-4.251, 2.503, 12.748], [-2.126, 3.754, 12.748], [-4.251, 0.0, 12.748], [-2.126, 1.252, 12.748], [0.0, 2.503, 12.748], [0.0, 0.0, 12.748], [-13.462, 3.754, 10.817], [-13.462, 1.252, 10.817], [-11.337, 2.503, 10.817], [-9.211, 3.754, 10.817], [-11.337, 0.0, 10.817], [-9.211, 1.252, 10.817], [-7.086, 2.503, 10.817], [-4.96, 3.754, 10.817], [-7.086, 0.0, 10.817], [-4.96, 1.252, 10.817], [-2.834, 2.503, 10.817], [-0.709, 3.754, 10.817], [-2.834, 0.0, 10.817], [-0.709, 1.252, 10.817], [-15.588, 2.503, 10.817], [-15.588, 0.0, 10.817], [-14.88, 3.754, 8.876], [-14.88, 1.252, 8.876], [-12.754, 2.503, 8.876], [-10.628, 3.754, 8.876], [-12.754, 0.0, 8.876], [-10.628, 1.252, 8.876], [-8.503, 2.503, 8.876], [-6.377, 3.754, 8.876], [-8.503, 0.0, 8.876], [-6.377, 1.252, 8.876], [-4.251, 2.503, 8.876], [-2.126, 3.754, 8.876], [-4.251, 0.0, 8.876], [-2.126, 1.252, 8.876], [0.0, 2.503, 8.876], [0.0, 0.0, 8.876], [-13.462, 3.754, 7.0], [-13.462, 1.252, 7.0], [-11.337, 2.503, 7.0], [-9.211, 3.754, 7.0], [-11.337, 0.0, 7.0], [-9.211, 1.252, 7.0], [-7.086, 2.503, 7.0], [-4.96, 3.754, 7.0], [-7.086, 0.0, 7.0], [-4.96, 1.252, 7.0], [-2.834, 2.503, 7.0], [-0.709, 3.754, 7.0], [-2.834, 0.0, 7.0], [-0.709, 1.252, 7.0], [-15.588, 2.503, 7.0], [-15.588, 0.0, 7.0]]}, "structure_after_dft": {"cell_A": [[0.0, 5.006, 0.0], [-17.005, 0.0, 0.0], [0.0, 0.0, 31.134]], "symbols": ["Ti", "Ti", "S", "S", "S", "S", "S", "S", "Ti", "Ti", "S", "S", "S", "S", "S", "S", "Ti", "Ti", "S", "S", "S", "S", "S", "S", "Ti", "Ti", "S", "S", "S", "S", "S", "S", "Ti", "Ti", "S", "S", "S", "S", "S", "S", "Co", "Co", "Co", "Co", "Co", "Co", "Co", "Co", "Co", "Co", "Co", "Co", "Co", "Co", "Co", "Co", "Co", "Co", "Co", "Co", "Co", "Co", "Co", "Co", "Co", "Co", "Co", "Co", "Co", "Co", "Co", "Co", "Co", "Co", "Co", "Co", "Co", "Co", "Co", "Co", "Co", "Co", "Co", "Co", "Co", "Co", "Co", "Co", "Co", "Co", "Co", "Co", "Co", "Co", "Co", "Co", "Co", "Co", "Co", "Co", "Co", "Co", "Co", "Co", "Co", "Co", "Co", "Co", "Co", "Co", "Co", "Co", "Co", "Co", "Co", "Co", "Co", "Co", "Co", "Co", "Co", "Co", "Co", "Co", "Co", "Co", "Co", "Co", "Co", "Co", "Co", "Co", "Co", "Co", "Co", "Co"], "positions_A": [[-24.648, 3.754, 22.778], [-22.867, 6.259, 20.157], [-24.46, 5.005, 18.625], [-22.981, 4.774, 24.332], [-24.453, 7.516, 18.617], [-22.981, 7.741, 24.332], [-24.67, 6.258, 21.831], [-22.906, 3.755, 21.107], [-21.228, 3.754, 22.896], [-19.531, 6.257, 20.184], [-21.184, 5.007, 18.853], [-19.506, 4.773, 24.379], [-21.182, 7.509, 18.854], [-19.506, 7.741, 24.379], [-21.226, 6.258, 21.977], [-19.52, 3.754, 21.154], [-17.806, 3.754, 22.863], [-16.187, 6.257, 20.101], [-17.899, 5.005, 18.736], [-16.059, 4.774, 24.292], [-17.899, 7.509, 18.737], [-16.059, 7.74, 24.292], [-17.796, 6.257, 21.934], [-16.149, 3.754, 21.03], [-14.409, 3.754, 22.732], [-12.735, 6.258, 19.98], [-14.498, 5.03, 18.582], [-12.694, 4.773, 24.19], [-14.498, 7.485, 18.582], [-12.694, 7.74, 24.189], [-14.406, 6.257, 21.792], [-12.736, 3.754, 20.916], [-11.021, 3.754, 22.671], [-9.282, 6.26, 19.969], [-11.035, 5.031, 18.545], [-9.37, 4.774, 24.214], [-11.035, 7.486, 18.544], [-9.37, 7.74, 24.214], [-11.013, 6.258, 21.729], [-9.29, 3.755, 20.921], [-14.899, 3.755, 16.644], [-14.89, 1.252, 16.73], [-12.787, 2.495, 16.691], [-10.639, 3.755, 16.662], [-12.787, 0.008, 16.691], [-10.63, 1.252, 16.72], [-8.548, 2.504, 16.623], [-6.39, 3.752, 16.629], [-8.547, -0.0, 16.624], [-6.407, 1.251, 16.787], [-4.268, 2.496, 16.628], [-2.146, 3.755, 16.606], [-4.268, 0.007, 16.627], [-2.128, 1.252, 16.674], [-0.044, 2.505, 16.626], [-0.044, -0.002, 16.626], [-13.462, 3.754, 14.723], [-13.462, 1.252, 14.723], [-11.337, 2.503, 14.723], [-9.211, 3.754, 14.723], [-11.337, 0.0, 14.723], [-9.211, 1.252, 14.723], [-7.086, 2.503, 14.723], [-4.96, 3.754, 14.723], [-7.086, 0.0, 14.723], [-4.96, 1.252, 14.723], [-2.834, 2.503, 14.723], [-0.709, 3.754, 14.723], [-2.834, 0.0, 14.723], [-0.709, 1.252, 14.723], [-15.588, 2.503, 14.723], [-15.588, 0.0, 14.723], [-14.88, 3.754, 12.666], [-14.88, 1.252, 12.666], [-12.754, 2.503, 12.666], [-10.628, 3.754, 12.666], [-12.754, 0.0, 12.666], [-10.628, 1.252, 12.666], [-8.503, 2.503, 12.666], [-6.377, 3.754, 12.666], [-8.503, 0.0, 12.666], [-6.377, 1.252, 12.666], [-4.251, 2.503, 12.666], [-2.126, 3.754, 12.666], [-4.251, 0.0, 12.666], [-2.126, 1.252, 12.666], [0.0, 2.503, 12.666], [0.0, 0.0, 12.666], [-13.462, 3.754, 10.712], [-13.462, 1.252, 10.712], [-11.337, 2.503, 10.712], [-9.211, 3.754, 10.712], [-11.337, 0.0, 10.712], [-9.211, 1.252, 10.712], [-7.086, 2.503, 10.712], [-4.96, 3.754, 10.712], [-7.086, 0.0, 10.712], [-4.96, 1.252, 10.712], [-2.834, 2.503, 10.712], [-0.709, 3.754, 10.712], [-2.834, 0.0, 10.712], [-0.709, 1.252, 10.712], [-15.588, 2.503, 10.712], [-15.588, 0.0, 10.712], [-14.88, 3.754, 8.652], [-14.88, 1.252, 8.652], [-12.754, 2.503, 8.652], [-10.628, 3.754, 8.652], [-12.754, 0.0, 8.652], [-10.628, 1.252, 8.652], [-8.503, 2.503, 8.652], [-6.377, 3.754, 8.652], [-8.503, 0.0, 8.652], [-6.377, 1.252, 8.652], [-4.251, 2.503, 8.652], [-2.126, 3.754, 8.652], [-4.251, 0.0, 8.652], [-2.126, 1.252, 8.652], [0.0, 2.503, 8.652], [0.0, 0.0, 8.652], [-13.462, 3.754, 6.736], [-13.462, 1.252, 6.736], [-11.337, 2.503, 6.736], [-9.211, 3.754, 6.736], [-11.337, 0.0, 6.736], [-9.211, 1.252, 6.736], [-7.086, 2.503, 6.736], [-4.96, 3.754, 6.736], [-7.086, 0.0, 6.736], [-4.96, 1.252, 6.736], [-2.834, 2.503, 6.736], [-0.709, 3.754, 6.736], [-2.834, 0.0, 6.736], [-0.709, 1.252, 6.736], [-15.588, 2.503, 6.736], [-15.588, 0.0, 6.736]]}}], "notes_on_the_results": {"notes": ["in the first cell, the contact's top atoms have rearranged, by up to 0.46 Å over the learned potential's relaxation and DFT's, while the slab's underside was held flat, so the barriers and the step in the vacuum level include any change that this makes in the contact", "in the slab's own method the sheet's conduction edge lies at −0.23 eV from the Fermi level, so with 0.1 eV of smearing electrons enter that band and hold the Fermi level there; the electron barrier uses HSE06's edge with its spin–orbit shift, which lies at +0.37 eV from that one", "a bond in the sheet has changed by over 10%, so the barriers only say where the free sheet's edges would lie"]}, "run_times": ["starting structure from the learned potential PET-MAD, 2 runs (120 to 136 atoms): 154 to 193 s each on 16 vCPUs (AMD EPYC).", "r²SCAN+rVV10 relaxation in our DFT code, 3 runs (120 to 136 atoms): 3,781 to 5,780 s each on 60 vCPUs (AMD EPYC).", "r²SCAN+rVV10 single point in our DFT code, 2 runs (120 to 136 atoms): 2,110 to 2,830 s each on 60 vCPUs (AMD EPYC).", "r²SCAN+rVV10 single points on the whole and its two parts in our DFT code, 2 runs (120 to 136 atoms): 1,879 to 3,427 s each on 60 vCPUs (AMD EPYC)."]}